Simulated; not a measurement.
{"formula": "Y3Pt4Ge6", "space_group": "P2_1/m", "property": "Bader charges", "method": {"name": "r²SCAN, with Bader's analysis of the density", "program": "our DFT code", "known_error": "In our tests on over 100 crystals, our DFT code's and VASP's mean charges of an element differed by 0.01 e in the median, and by about 0.3 e at most, in perchlorates, where our DFT code's match a calculation with all the electrons."}, "notes": ["Sites are numbered by element in the order of the structure's list, and are given only where an element's atoms differ by 0.05 e or more.", "A Bader charge is not an oxidation state: in a salt it's usually smaller, and in an alloy it also counts how the atoms share the space.", "Our own script averages the atoms' charges, and gives any maximum of the density on a bond between two like atoms of a non-metal or metalloid to those atoms.", "Electrons between the atoms, as in an electride, count as an atom's unless the density has a maximum there.", "The values leave out spin–orbit coupling."], "values": {"mean_charges_e": {"Y": 1.78, "Pt": -1.41, "Ge": 0.05}, "charges_of_unlike_sites_e": {"Y1": 1.8, "Y2": 1.81, "Y3": 1.71, "Ge1": 0.05, "Ge2": -0.5, "Ge3": 0.34, "Ge4": 0.04, "Ge5": 0.12, "Ge6": 0.26}, "mean_basin_volumes_Å3": {"Y": 15.7, "Pt": 23.9, "Ge": 17.4}}, "structure": {"cell": {"a": 8.725, "b": 4.323, "c": 13.298, "beta": 99.53}, "sites": [["Y", "2e", 0.066, 0.25, 0.3136], ["Y", "2e", 0.5895, 0.25, 0.3114], ["Y", "2e", 0.7657, 0.25, 0.0621], ["Pt", "2e", 0.1508, 0.25, 0.5901], ["Pt", "2e", 0.4684, 0.25, 0.8753], ["Pt", "2e", 0.6459, 0.25, 0.5987], ["Pt", "2e", 0.9681, 0.25, 0.8747], ["Ge", "2e", 0.1188, 0.25, 0.0655], ["Ge", "2e", 0.1939, 0.25, 0.7772], ["Ge", "2e", 0.3767, 0.25, 0.4988], ["Ge", "2e", 0.4139, 0.25, 0.0658], ["Ge", "2e", 0.6948, 0.25, 0.782], ["Ge", "2e", 0.8736, 0.25, 0.5059]], "relaxed_in": "r²SCAN", "starting_structure": "a calculated one from the Materials Project"}, "ground_state": {"method": "r²SCAN", "program": "our DFT code", "energy_above_hull_meV_per_atom": 0, "magnetic_order": "none"}, "run_times": {"this_property": ["Our DFT code, r²SCAN single point with Bader charges (26 atoms, 180 k-points): 36 s on 16 vCPUs (AMD EPYC)."]}}